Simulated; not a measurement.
{"formula": "BaTiO3", "space_group": "P4mm", "property": "the elastic constants, and the bulk, shear and Young's moduli", "method": {"name": "small strains, starting from the crystal as relaxed in vdW-DF-cx", "program": "VASP 6.6.1", "run_in": "vdW-DF-cx", "as_run": ["VASP strained the relaxed crystal, in vdW-DF-cx."], "in_general": "The cell is strained slightly along each independent direction, its atoms are relaxed, and the elastic constants are read from the stresses, in the ground state's own method and magnetic order. The moduli are Hill's means for a dense polycrystal at 0 K. They say how a perfect crystal gives at first, and nothing of when it yields or breaks. Our DFT code, VASP or ABINIT gives the forces and stresses, and our own scripts fit the constants to them. Outside our DFT code they also relax the atoms, and they correct VASP's stress for its cutoff."}, "notes": ["VASP strained the relaxed crystal, in vdW-DF-cx."], "caution": "Some of these results are doubtful; see the notes after them.", "values": {"bulk_modulus_in_GPa": null, "shear_modulus_in_GPa": null, "Young's_modulus_in_GPa": null}, "structure": {"cell": {"a": 3.966, "c": 4.043}, "sites": [["Ba", "1a", 0, 0, 0], ["Ti", "1b", 0.5, 0.5, 0.4844], ["O", "1b", 0.5, 0.5, 0.027], ["O", "2c", 0.5, 0, 0.517]], "relaxed_in": "vdW-DF-cx", "starting_structure": "a measured one from the Crystallography Open Database"}, "notes_on_the_results": {"notes": ["Stiffness: no reliable result. Two cells with opposite strains lie on average 0.43 meV per atom lower than they would if their stress were linear in the strain, so the stresses give no reliable elastic constants. That happens where the atoms are about to shift off their places, and any strain of that kind tips them.", "A linear fit to the stresses all the same gives, in GPa, C₁₁ = 300, C₁₂ = 106, C₁₃ = 90.3, C₃₃ = 153, C₄₄ = 95.7, C₆₆ = 126 (atoms relaxed under strains of about 1%, x along a and y in the plane of a and b). Hill's mean of those gives a bulk modulus of 139 GPa and a shear modulus of 90.1 GPa. These numbers may be far off, and don't count as results."]}, "run_times": {"this_calculation": ["The learned potential PET-OMat, finite-difference Hessian to precondition DFT's relaxation, 5 runs (5 atoms): 8 to 10 s each on 4 vCPUs, summing to 42 s.", "VASP, vdW-DF-cx relaxation in a fixed cell for the elastic constants, 5 runs (5 atoms, 250 k-points): from 43 s (2 steps) to 4.5 min (10 steps) on 16 vCPUs, summing to 10 min.", "Together these used 2.8 vCPU-hours."]}}